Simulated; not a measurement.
{"formula": "Ce3Al", "space_group": "P6_3/mmc", "property": "sound speeds, the Debye temperature, and rough estimates of the thermal conductivity", "method": {"name": "Christoffel's equation for sound, starting from the crystal as relaxed in PBE", "program": "dft", "in_general": "The elastic constants, from strained cells in the ground state's own method, give the speeds and the Debye temperature. Cahill's model gives the conductivity of a glass, and Slack's formula a rough one for the crystal, with no scattering calculated and the anharmonicity guessed from Poisson's ratio. In our test on 51 measured crystals, with r²SCAN's elastic constants, Slack's was typically off by a factor of 2.6, either way. The ground state's own program gives the stresses. Our own scripts fit the elastic constants to them, and apply the published formulas."}, "values": {"longitudinal_sound_speed_of_a_polycrystal_in_km/s": null, "shear_sound_speed_of_a_polycrystal_in_km/s": null, "Debye_mean_of_the_sound_speeds_in_km/s": null, "highest_sound_speed_in_any_direction_in_km/s": null, "lowest_sound_speed_in_any_direction_in_km/s": null, "acoustic_impedance_of_a_polycrystal_in_MRayl": null, "Debye_temperature_from_the_elastic_constants_in_K": null, "least_lattice_thermal_conductivity_at_300_K_by_Cahill's_model_in_W/(m_K)": null, "lattice_thermal_conductivity_at_300_K_by_Slack's_formula_in_W/(m_K)": null}, "structure": {"cell": {"a": 6.702, "c": 5.337}, "sites": [["Ce", "6h", 0.8132, 0.6264, 0.25], ["Al", "2c", "1/3", "2/3", 0.25]], "relaxed_in": "PBE", "starting_structure": "a measured one from the Crystallography Open Database"}, "notes_on_the_results": {"notes": ["Sound, from the elastic constants by the DFT code's PBE: not settled. A strained cell lies 1.4 meV per atom lower than it would if its stress were linear in the strain, so the stresses give no reliable elastic constants. That can happen where a strain lets an open shell's orbitals or spins settle into another state, or where the crystal is near an instability."]}, "run_times": {"this_calculation": ["PBE relaxation in a fixed cell for the elastic constants, 5 runs (8 atoms, 1,300 k-points, spin-polarised): from 45 s (4 steps) to 12 min (11 steps) on 16 vCPUs (AMD EPYC), summing to 27 min.", "PBE single point for the elastic constants (8 atoms, 1,300 k-points, spin-polarised): 1.9 min on 4 vCPUs (Intel Xeon).", "Together these used 7.2 vCPU-hours."]}}